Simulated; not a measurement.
{"formula": "Rb2WF7", "space_group": "C2/c", "property": "magnetic ordering temperature, exchange couplings and magnons", "method": {"name": "r²SCAN+U (U = 3 eV on W) fit to collinear orders' energies, with a classical Monte Carlo", "program": "The DFT code and UppASD 6.0.2", "known_error": "On oxides and fluorides with a U it was mostly too low, and came within a quarter of the measured ordering temperature for 7 of 9 in our first test but only 1 of 11 in a second, where it gave 0.1 to 2 times the measured one, and it was far too high for a ferromagnetic iodide."}, "notes": ["These values belong to the calculated collinear order, which may well not be the real one, and another order would have others.", "The couplings are from the energies of collinear orders, with the relaxed crystal held. 16 runs were made, in cells of up to 40 atoms. The k-meshes have 16 to 36 points.", "The model leaves out anisotropy, which can hold a collinear order against a small gain.", "The Curie–Weiss temperature is much rougher than an ordering temperature, and can have the wrong sign where couplings compete.", "A coupling's neighbours are the number of such pairs that an atom of its first site has, on average.", "With the same couplings, quantum spins S would have mean-field and Curie–Weiss temperatures (S + 1)/S times as large as these classical ones.", "With a U the couplings and magnons may still be too strong. Classical spins order too low, which can hide that in the temperature.", "The values leave out spin–orbit coupling.", "The remaining notes are on the crystal's structure and ground state.", "The gap in r²SCAN+U may be too narrow, but a U on Mo or W can also open a gap in a crystal that is really a metal.", "The magnetic orders were compared without spin–orbit coupling, which is strong on W, and can change which is lowest.", "r²SCAN+U can choose the wrong magnetic order, or give one to a crystal that really has none.", "A U can give moments to a compound with one d electron that really has none, as it does the metal SrVO₃, and VO₂, whose ions really pair."], "caution": "The crystal's structure or ground state is in some doubt; see the notes after the results.", "structure": {"cell": {"a": 13.977, "b": 6.606, "c": 10.189, "beta": 133.74}, "sites": [["Rb", "8f", 0.1568, 0.1717, 0.2395], ["W", "4e", 0, 0.7037, 0.25], ["F", "4e", 0, 0.401, 0.25], ["F", "8f", 0.0809, 0.0513, 0.9091], ["F", "8f", 0.1002, 0.3003, 0.6821], ["F", "8f", 0.1556, 0.3823, 0.99]], "relaxed_in": "r²SCAN+U (U = 3 eV on W)", "starting_structure": "a calculated one from the Alexandria database"}, "values": {"curie_temperature_K": null, "mean_field_temperature_K": null, "curie_weiss_temperature_K": 0.12, "model_keeps_the_order": false, "magnon_bandwidth_meV": null, "mean_spins_with_what_they_induce_μB": {"W": 1.0}, "chief_couplings": [{"pair": "W–W", "distance_Å": 5.09, "neighbours": 2, "J_meV": 0.0}, {"pair": "W–W", "distance_Å": 5.76, "neighbours": 2, "J_meV": 0.01}, {"pair": "W–W", "distance_Å": 6.43, "neighbours": 2, "J_meV": 0.0}, {"pair": "W–W", "distance_Å": 6.61, "neighbours": 2, "J_meV": -0.01}, {"pair": "W–W", "distance_Å": 7.73, "neighbours": 4, "J_meV": 0.0}, {"pair": "W–W", "distance_Å": 7.84, "neighbours": 2, "J_meV": 0.0}, {"pair": "W–W", "distance_Å": 8.07, "neighbours": 4, "J_meV": 0.0}]}, "ground_state": {"method": "r²SCAN+U", "program": "dft", "energy_above_hull_meV_per_atom": 18, "magnetic_order": "ferromagnetic", "kind_of_order_is_decided_in_this_method": false}, "notes_on_the_results": {"notes": ["They are fitted to E = −Σ J e·e over pairs of unit vectors, so a positive J favours parallel spins. There are 7 couplings, out to 8.1 Å, which take in those of longer bonds. The fit misses the energies by 0.00 meV per spin, where those energies span 0.04 meV per spin.", "All of one atom's couplings add up to: W +0.03 meV.", "Cooled in UppASD, the model ends in a spiral with a period of about 20 Å, under 0.01 meV per spin below this order. That gain is 12.8% of the cooled state's energy. In that state the W–W pairs at 6.43 Å that are parallel in this order have a mean cosine of −0.13, and the W–W pairs at 6.61 Å that are parallel in this order have a mean cosine of −0.50.", "In a classical Monte Carlo (UppASD) the cooled state orders at 0.08 K, against 0.14 K in mean field. Since that state isn't the collinear order that was calculated, neither of its temperatures is given as a value.", "The remaining notes are on the crystal's structure and ground state.", "The crystal lies 18 meV per atom above another structure of this formula, one built by analogy with a form of Rb₂TaF₇, in space group Pmmn.", "The magnetic order is undecided, since the lowest states are too close to rank with confidence.", "The gap depends on the order: in r²SCAN+U and on the same k-points, another state, with opposed spins and no net moment, has a gap that is 0.05 eV wider."]}, "run_times": {"this_property": ["r²SCAN+U single point, 2 runs (20 atoms, 36 k-points, spin-polarised): 34 to 56 s each on 4 vCPUs (Intel Xeon).", "r²SCAN+U single point, 14 runs (40 atoms, spin-polarised): from 12 s (16 k-points) to 47 s (18 k-points) on 16 vCPUs, summing to 5.9 min.", "UppASD, classical Heisenberg Monte Carlo temperature scan with the model's ground state (2 spins and 18 couplings per cell, supercells of some thousands of spins): 22 s on 16 vCPUs (Intel Xeon).", "Together these used 1.8 vCPU-hours."]}}